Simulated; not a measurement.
{"material": "amorphous SiO₂/largely crystalline HfO₂ with an oxide layer of 50% Sc and 50% Sr", "family": "dipole layers between amorphous silica and largely crystalline hafnia", "design": {"dopant": "Sr", "codopant": "Sc", "share": 50}, "added_cations_1e14_per_cm2": {"Sc": 3.63, "Sr": 3.63}, "method": "Learned potentials made this structure. NEP89 quenched the two films, and PET-MAD relaxed them, and then, with every mass set to 25 u, melted the middle of the stack at 5000 K, held it at 3200 K for 4.5 ps, cooled it to 1400 K in 9 ps and then to 100 K, and relaxed it. r²SCAN at 500 eV (PAW, Γ point, dipole correction) then relaxed it for up to 12 steps, towards 0.12 eV/Å. Atoms tagged 0 stayed where the potentials put them, and those tagged 2 moved as one body. The undoped stacks' and crystalline oxides' values were calculated beforehand in the DFT code, with the same PAW files. A threshold shift is the vacuum step of a blank, which is the same stack with a layer of HfO₂, less this stack's.", "check_against_measurements": "This method missed its check: for six elements, differences between mean shifts were 0.32 V off, where 0.25 was allowed and predicting no change gives 0.44. That supports a large change's direction, and not its size. The other quantities are unchecked. Measured with Sc alone, in other stacks: −0.05 V for a whole film of its oxide, with fixed charge taken out (Adachi et al., ECS Transactions 11(4), 157, 2007). Measured with Sr alone, in other stacks: the most negative of five caps of unknown dose (Kirsch et al., Applied Physics Letters, 2008), whose shifts were 0.25 to 0.6 V in size (Sivasubramani et al., VLSI Symposium 2007).", "limits": "There is no silicon channel, gate metal or fixed charge, and the layer was put at the interface by hand. The potentials have no explicit long-range electrostatics. PET-MAD's energies favour large dipoles more than r²SCAN's do, so it probably exaggerates differences between layers. The slab's free faces can set its gap. The melt's height is fixed by an assumed volume for each oxide, which the added thickness mostly repeats.", "note": "This is one small glass. Its step scatters from glass to glass by 0.6 to 1.2 V, depending on the layer, so only the mean of many is a prediction. A state's shares are as the DFT code divides it among the atoms, and another division would give other shares.", "zero_of_the_shifts": "The blank only adds HfO₂ to HfO₂, which should shift nothing, yet its vacuum step lies 0.26 ± 0.05 V from that of the stack with no layer, for an unknown cause. So the zero of these shifts is unsure by about that much, and those from the blank were mostly more negative than the measured ones.", "threshold_shift_of_all_cells_V": {"mean": -0.715, "standard_error": 0.079, "cells": 128, "mean_from_the_stack_with_no_layer": -0.45}, "r2SCAN": {"vacuum_step_hafnia_less_silica_eV": 0.317, "slab_gap_eV": 3.712, "highest_filled_state_shares": {"O": 0.94, "Si": 0.0, "Hf": 0.05, "Sr": 0.0, "Sc": 0.0}, "lowest_empty_state_shares": {"O": 0.63, "Si": 0.31, "Hf": 0.0, "Sr": 0.03, "Sc": 0.02}, "threshold_shift_V": -0.771, "largest_force_left_eV_per_angstrom": 2.168, "dopants": {"Sc": {"effective_coordination_number": 4.71, "oxygen_bond_angstrom": 2.053, "share_of_its_oxygens_on_Si": 0.42, "share_of_its_oxygens_on_Hf": 0.63}, "Sr": {"effective_coordination_number": 4.97, "oxygen_bond_angstrom": 2.533, "share_of_its_oxygens_on_Si": 0.63, "share_of_its_oxygens_on_Hf": 0.47}}, "Si_O_Si_bridges": 41, "oxygens_on_one_Si": 14, "O_O_bonds": 0}, "structure_from_the_learned_potentials": {"cell_angstrom": [10.5, 10.5, 29.0], "elements": "O O Si Si Si O O O Si O O Si O O Si O Si O Si Si O O O O O Si O Si O O O O Si O Si Si O O Si O O O O Si O O O O O O Si O O Si O O O O O O Si O Si O Si Si O O O Si Si O O O O O O O Hf O O Hf O Hf O Hf Hf O Hf O Hf Hf O O Hf O O O Hf O O O O O O Hf O O Hf O O Hf O O Hf O Hf O Hf O Hf Hf Hf O Hf O Hf O O O Hf O O O O O O O O O Hf O O Hf O Sr O Sr Sc O Sr O O Sc Sc O Sr O O Sc O O", "tags": "111000111001100110111010000111100000001000100111101011110011111010111000221111211121221112211211222122211221112111112111122122111212121122111112111111111111111111", "positions_angstrom": [[5.696, 10.45, 10.939], [0.776, 1.858, 12.874], [9.992, 6.314, 10.103], [5.177, 0.056, 6.848], [10.236, 8.836, 7.234], [8.065, 0.122, 8.547], [2.947, 5.99, 13.976], [0.616, 6.804, 15.069], [7.078, 3.125, 10.887], [1.141, 4.42, 7.627], [4.697, 5.555, 5.667], [2.254, 1.492, 13.39], [8.628, 3.531, 10.767], [2.021, 5.082, 5.262], [1.091, 3.98, 6.061], [10.052, 6.063, 11.615], [7.049, 1.387, 13.638], [6.965, 6.523, 6.81], [9.113, 10.096, 9.658], [4.986, 5.088, 9.511], [0.922, 6.203, 9.367], [5.476, 10.496, 8.411], [8.639, 6.653, 9.306], [4.266, 1.364, 6.448], [8.49, 2.088, 6.818], [3.159, 6.142, 5.793], [2.283, 10.496, 5.477], [5.451, 0.961, 9.697], [2.368, 10.419, 10.339], [1.547, 2.549, 10.191], [5.125, 6.66, 9.939], [9.384, 10.019, 6.438], [2.674, 8.983, 5.991], [4.204, 9.258, 6.568], [2.622, 1.268, 6.461], [8.585, 3.684, 6.474], [8.774, 4.814, 7.655], [2.877, 6.382, 7.38], [2.476, 1.349, 9.6], [6.706, 0.15, 6.241], [2.934, 7.616, 5.109], [1.292, 8.655, 6.822], [1.16, 8.596, 11.841], [8.154, 0.487, 6.969], [1.854, 2.555, 5.882], [8.226, 9.271, 10.771], [3.281, 4.904, 9.463], [6.665, 2.019, 9.76], [5.872, 4.256, 10.597], [9.471, 7.399, 7.041], [4.592, 6.149, 14.081], [7.084, 4.106, 5.883], [6.308, 8.104, 11.908], [1.661, 5.562, 14.908], [9.83, 0.728, 10.471], [3.735, 8.403, 11.475], [10.009, 3.853, 5.628], [5.543, 4.683, 8.031], [2.6, 1.543, 15.013], [7.221, 10.333, 13.027], [6.865, 9.589, 11.626], [4.78, 6.087, 12.425], [2.458, 9.456, 11.65], [2.164, 1.002, 8.021], [4.953, 7.356, 11.421], [2.068, 5.464, 8.443], [5.217, 4.75, 14.755], [4.057, 1.786, 9.745], [5.157, 7.405, 14.805], [8.352, 6.4, 7.673], [6.032, 5.204, 6.557], [10.206, 9.215, 8.814], [9.133, 3.378, 22.246], [1.627, 10.239, 21.628], [7.146, 9.986, 16.377], [6.696, 2.902, 17.615], [10.455, 6.51, 17.897], [1.584, 1.712, 20.221], [3.069, 8.639, 22.076], [2.75, 8.398, 20.147], [7.394, 4.54, 20.075], [9.153, 0.119, 16.024], [9.711, 8.722, 23.891], [5.652, 3.885, 20.956], [1.658, 1.644, 23.553], [2.838, 1.602, 21.89], [4.919, 1.806, 18.312], [4.775, 5.785, 20.966], [6.061, 4.658, 16.727], [3.887, 3.421, 22.042], [8.444, 1.46, 22.042], [0.306, 0.052, 19.927], [7.495, 7.167, 18.519], [6.568, 4.795, 22.787], [5.726, 10.354, 20.891], [1.851, 3.177, 18.078], [9.524, 7.072, 22.005], [6.97, 7.785, 23.818], [5.695, 6.659, 22.866], [0.886, 4.46, 14.052], [9.638, 10.214, 21.751], [1.262, 3.594, 21.753], [1.738, 8.69, 23.706], [6.786, 2.073, 20.958], [5.658, 1.492, 14.468], [0.384, 6.965, 23.466], [1.481, 6.854, 21.768], [10.5, 8.609, 19.766], [5.921, 7.168, 19.721], [2.179, 5.038, 19.904], [1.65, 5.07, 23.776], [0.627, 8.092, 16.584], [4.221, 1.006, 20.055], [9.555, 1.819, 20.359], [8.047, 2.189, 18.958], [5.09, 5.807, 18.027], [8.477, 5.282, 22.007], [7.943, 5.084, 16.587], [0.638, 3.475, 19.71], [2.299, 5.075, 16.284], [0.978, 6.926, 19.682], [2.781, 5.215, 22.067], [0.269, 3.427, 23.447], [4.534, 3.559, 19.333], [8.14, 8.582, 22.413], [9.653, 1.462, 23.734], [3.183, 9.056, 18.224], [10.026, 5.29, 20.23], [4.313, 3.296, 16.784], [7.137, 10.375, 22.41], [3.162, 4.86, 18.073], [9.674, 5.253, 23.787], [8.973, 0.509, 18.288], [5.154, 8.43, 21.629], [7.173, 6.869, 21.411], [3.304, 2.698, 12.948], [3.699, 6.806, 23.128], [4.065, 0.063, 22.314], [5.188, 8.744, 18.695], [9.5, 3.485, 18.325], [7.612, 9.285, 18.197], [7.296, 9.081, 20.28], [6.502, 0.629, 18.903], [0.445, 10.312, 23.34], [2.429, 7.027, 18.164], [4.798, 9.693, 15.218], [2.801, 10.497, 12.908], [9.971, 8.021, 13.181], [10.303, 2.365, 11.21], [2.523, 8.806, 16.342], [9.654, 3.565, 15.512], [6.926, 2.457, 12.391], [3.862, 0.455, 17.3], [1.881, 1.396, 16.972], [8.802, 5.536, 18.456], [9.35, 8.854, 17.235], [2.242, 4.605, 11.973], [10.372, 9.398, 15.073], [8.329, 1.573, 14.606], [4.243, 2.839, 14.75], [0.044, 1.512, 16.325], [1.469, 10.284, 18.263]]}, "structure_after_r2SCAN": {"cell_angstrom": [10.5, 10.5, 29.0], "elements": "O O Si Si Si O O O Si O O Si O O Si O Si O Si Si O O O O O Si O Si O O O O Si O Si Si O O Si O O O O Si O O O O O O Si O O Si O O O O O O Si O Si O Si Si O O O Si Si O O O O O O O Hf O O Hf O Hf O Hf Hf O Hf O Hf Hf O O Hf O O O Hf O O O O O O Hf O O Hf O O Hf O O Hf O Hf O Hf O Hf Hf Hf O Hf O Hf O O O Hf O O O O O O O O O Hf O O Hf O Sr O Sr Sc O Sr O O Sc Sc O Sr O O Sc O O", "tags": "111000111001100110111010000111100000001000100111101011110011111010111000221111211121221112211211222122211221112111112111122122111212121122111112111111111111111111", "positions_angstrom": [[5.279, 10.23, 10.894], [0.03, 1.547, 12.935], [10.32, 6.692, 10.234], [5.177, 0.056, 6.848], [10.236, 8.836, 7.234], [8.065, 0.122, 8.547], [2.262, 5.874, 13.775], [-0.149, 6.362, 14.85], [6.663, 2.968, 11.086], [1.141, 4.42, 7.627], [4.697, 5.555, 5.667], [1.475, 0.99, 13.316], [8.209, 3.317, 11.165], [2.021, 5.082, 5.262], [1.091, 3.98, 6.061], [10.248, 5.806, 11.55], [6.404, 1.138, 13.642], [6.965, 6.523, 6.81], [8.934, 9.886, 9.682], [4.847, 5.001, 9.479], [1.116, 6.332, 9.34], [5.476, 10.496, 8.411], [8.904, 6.708, 9.316], [4.266, 1.364, 6.448], [8.49, 2.088, 6.818], [3.159, 6.142, 5.793], [2.283, 10.496, 5.477], [5.194, 0.847, 9.743], [2.026, 10.183, 10.14], [1.2, 2.309, 10.241], [4.835, 6.588, 9.896], [9.384, 10.019, 6.438], [2.674, 8.983, 5.991], [4.204, 9.258, 6.568], [2.622, 1.268, 6.461], [8.585, 3.684, 6.474], [8.774, 4.814, 7.655], [2.877, 6.382, 7.38], [2.218, 1.214, 9.625], [6.706, 0.15, 6.241], [2.934, 7.616, 5.109], [1.292, 8.655, 6.822], [0.241, 8.332, 11.03], [8.154, 0.487, 6.969], [1.854, 2.555, 5.882], [7.801, 9.051, 10.629], [3.2, 4.687, 9.385], [6.409, 1.873, 9.908], [5.627, 4.178, 10.624], [9.471, 7.399, 7.041], [3.908, 5.832, 13.959], [7.084, 4.106, 5.883], [5.706, 8.006, 11.922], [1.113, 5.297, 14.821], [9.593, 0.379, 10.69], [2.967, 8.014, 11.318], [10.009, 3.853, 5.628], [5.543, 4.683, 8.031], [1.894, 1.012, 14.901], [6.888, 10.194, 12.904], [6.476, 9.394, 11.552], [4.219, 5.91, 12.327], [1.719, 9.098, 11.298], [2.164, 1.002, 8.021], [4.403, 7.204, 11.358], [2.068, 5.464, 8.443], [4.334, 4.331, 14.511], [3.789, 1.63, 9.858], [4.552, 6.924, 14.863], [8.352, 6.4, 7.673], [6.032, 5.204, 6.557], [10.206, 9.215, 8.814], [8.158, 3.341, 22.164], [0.652, 10.202, 21.545], [6.614, 9.64, 16.391], [5.792, 2.859, 17.632], [9.487, 6.214, 17.786], [0.684, 1.711, 20.107], [2.095, 8.602, 21.994], [1.667, 8.347, 20.1], [6.265, 4.776, 19.939], [8.539, -0.209, 15.788], [8.736, 8.685, 23.808], [4.689, 3.85, 20.863], [0.683, 1.607, 23.47], [1.864, 1.565, 21.807], [4.109, 1.665, 18.244], [3.778, 5.732, 20.862], [5.124, 4.494, 16.545], [2.912, 3.384, 21.96], [7.469, 1.422, 21.959], [-0.625, 0.017, 19.838], [6.675, 7.079, 18.368], [5.593, 4.758, 22.704], [4.786, 10.183, 20.763], [0.902, 3.138, 17.898], [8.549, 7.035, 21.923], [5.995, 7.748, 23.735], [4.72, 6.622, 22.783], [0.634, 3.88, 14.232], [8.663, 10.177, 21.669], [0.287, 3.557, 21.67], [0.764, 8.653, 23.624], [5.958, 2.15, 20.71], [4.973, 0.962, 14.408], [-0.591, 6.928, 23.384], [0.506, 6.817, 21.685], [9.307, 8.573, 19.623], [5.088, 6.977, 19.593], [1.19, 5.016, 19.783], [0.675, 5.032, 23.693], [-0.04, 7.649, 16.435], [3.389, 0.957, 19.981], [8.665, 1.806, 20.318], [7.199, 1.961, 18.832], [4.219, 5.662, 17.894], [7.502, 5.245, 21.925], [6.999, 4.895, 16.418], [-0.314, 3.421, 19.618], [1.815, 5.3, 16.271], [-0.154, 6.893, 19.641], [1.806, 5.178, 21.984], [-0.705, 3.39, 23.364], [3.575, 3.45, 19.22], [7.165, 8.545, 22.33], [8.678, 1.425, 23.652], [2.228, 8.976, 18.218], [8.983, 5.185, 20.167], [3.43, 3.003, 16.617], [6.162, 10.338, 22.328], [2.294, 4.657, 18.094], [8.699, 5.216, 23.705], [8.321, 0.356, 18.342], [4.179, 8.393, 21.546], [6.198, 6.848, 21.366], [2.622, 2.067, 12.802], [2.724, 6.768, 23.045], [3.09, 0.026, 22.232], [4.161, 8.548, 18.741], [8.58, 3.343, 18.203], [7.184, 9.081, 18.241], [6.406, 8.971, 20.201], [5.704, 0.438, 18.735], [-0.53, 10.275, 23.258], [1.177, 7.155, 18.087], [4.33, 9.231, 15.566], [1.674, 9.929, 12.696], [9.358, 7.611, 13.014], [9.856, 2.161, 11.233], [1.739, 8.632, 16.254], [8.997, 3.376, 15.571], [6.175, 2.314, 12.519], [3.08, 0.28, 17.262], [1.143, 1.241, 16.891], [7.793, 5.344, 18.32], [8.903, 8.725, 17.11], [1.844, 4.234, 11.88], [9.611, 9.043, 14.748], [7.595, 1.429, 14.682], [3.519, 2.311, 14.625], [-0.659, 1.215, 16.195], [0.686, 10.303, 18.3]]}, "run_times": ["melt and quench of 2 cells with the learned potential PET-MAD, 64 runs (162 atoms): 1,805 to 4,701 s each on 4 vCPUs (AMD EPYC, Intel Xeon).", "r²SCAN relaxation, 128 runs (162 atoms): 118 to 1,779 s each on 16 vCPUs (AMD EPYC, Intel Xeon).", "HSE06 single point, 4 runs (162 atoms): 430 to 992 s each on 16 vCPUs (AMD EPYC, Intel Xeon)."]}